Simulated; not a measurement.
{"formula": "Ti2VB4", "space_group": "Immm", "property": "optical response and colour of a metal", "method": {"name": "r²SCAN", "program": "dft", "known_error": "In our tests on 21 metals, its reflectance near 633 nm missed the measured one by 4 percentage points in the median, but by 19 to 28 in copper, TiN and AuAl₂, and in an earlier test by 38 in VN."}, "notes": ["The spectrum is that of independent particles, without local fields or spin–orbit coupling. The free electrons' damping isn't calculated, but taken as 0.1 eV. The transitions between bands are smeared by 0.1 eV, and their lifetimes, which would smooth peaks and dips, are left out.", "A reflectance is a flat surface's at normal incidence, and the colour is that of its mirror reflection in daylight. They and ε are means over polarisations. The film is free-standing and has that mean ε, and the sunlight is AM1.5G. The sphere is far smaller than the wavelength, and a value for a range is a mean over photon energy. The dip is the lowest clear local minimum from 390 to 750 nm, and its place is only rough.", "The lowest plasmon is taken as the first energy at which ε₁ rises through zero with an ε₂ under 2, or under 5 if that zero is sharp. The strongest peak of energy loss can lie far higher. Over 8 eV ε₁ often grazes zero, so the plasmon can be many eV wide, and another zero could have counted. Its energy hasn't been tested against measurement."], "values": {"unscreened_plasma_energy_of_free_electrons_eV": 3.75, "least_unscreened_plasma_energy_over_polarisations_eV": 3.12, "polarisation_of_plasmon_and_onset": "along b", "lowest_plasmon_eV": 22.43, "interband_onset_eV": null, "reflectance_percent": {"450 nm": 44, "550 nm": 49, "633 nm": 52, "650 nm": 53}, "permittivity_at_633_nm": {"ε1": 2.2, "ε2": 20}, "dip_in_reflectance": {"wavelength_nm": 440, "reflectance_percent": 44}, "interband_ε2": {"0.5 eV": 40, "0.75 eV": 39, "1 eV": 36, "1.25 eV": 31, "1.5 eV": 25, "2 eV": 19, "3 eV": 16, "5 eV": 9.3}, "colour_CIELAB": {"L*": 76, "a*": 1, "b*": 5, "C*": 5}, "sunlight_absorbed_by_an_opaque_piece_percent": 45, "daylight_through_a_10_nm_film_percent": 25, "width_of_hyperbolic_range_eV": 0.0, "absorption_of_a_small_sphere_in_water_um2_per_um3": {"400 to 700 nm": 13, "700 to 1350 nm": 5.0}, "mean_interband_ε2_from_800_to_2500_nm": 34}, "structure": {"cell": {"a": 3.01, "b": 3.175, "c": 13.603}, "sites": [["Ti", "4i", 0, 0, 0.1848], ["V", "2b", 0, 0.5, 0.5], ["B", "4i", 0, 0, 0.3701], ["B", "4j", 0.5, 0, 0.4365]], "relaxed_in": "r²SCAN", "starting_structure": "a calculated one from the Open Quantum Materials Database"}, "ground_state": {"method": "r²SCAN", "program": "dft", "energy_above_hull_meV_per_atom": 101, "magnetic_order": "none"}, "notes_on_the_results": {"notes": ["The free electrons' plasma energy is 3.75 eV (4.0 along a, 4.0 along b and 3.1 along c). The plasmon is given for light polarised along b, where the crystal conducts best. That polarisation's ε₁ first rises through zero at 0.85 eV, but with an ε₂ of 35 that is too damped to count as a plasmon. The lowest zero that is sharp, or has little loss, is the plasmon at 22.43 eV.", "For light polarised along b, the ε₂ of the transitions between bands is already over 1 at 0.3 eV, the lowest energy that is looked at, so no onset is given. A clear window, in which it stays under 1 just above the plasmon, is looked for only where the plasmon lies under 5 eV.", "At 633 nm, by axis, ε is 4.5 + 20i along a, 4.2 + 21i along b and −1.9 + 20i along c. Depending on the polarisation, it reflects 50% along a, 51% along b and 55% along c, a contrast of 5 points.", "The absorption of a small sphere of it in water has no strong, clear peak between 0.5 and 5 eV, but rises to 51 μm² per μm³ by 5 eV. The sphere's plasmon needs ε₁ near −3.5 and a small ε₂.", "From 5.87 eV to 7.07 eV, ε₁ is negative for one polarisation and positive for another, and that is the widest of several such stretches. But to count as hyperbolic it has to be larger in size than ε₂ in both, and no such range is 0.05 eV wide. Within that stretch it comes nearest at 6.60 eV, where ε is 1.5 + 7.1i along a, −2.8 + 8.8i along b and −1.8 + 7.2i along c."]}, "run_times": {"this_property": ["r²SCAN single point with independent-particle optics (7 atoms, 1,125 k-points, 64 bands, k·p interpolation between the k-points): 58 s on 4 vCPUs (AMD EPYC)."]}}